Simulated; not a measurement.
{"material": "amorphous Ge₄₂Se₅₈", "family": "infrared chalcogenide glasses", "design": {"base": "Ge", "second": "Se", "second_percent": 58, "third": null, "third_percent": 0, "fourth": null, "fourth_percent": 0}, "nominal_atomic_percent": {"Ge": 42.0, "Se": 58.0}, "method": "A learned potential (a NEP) cooled 6 melts of about 100 atoms (starting temperature 1200 K) at 0.7 K/ps, under 0.3 GPa, and another, PET-MAD, annealed them. r²SCAN+rVV10 then relaxed each glass's atoms and volume at 0 K. The melts were cooled under a load, which was chosen to bring six trial glasses near their measured densities. So fast a quench leaves more disorder than a real glass has, and the composition may really crystallise or unmix. VASP then calculated the cells in r²SCAN+rVV10 at one k-point, without spin. A learned potential proposes how the ions follow a strain or a field, and directions in which it slides are pinned. That can leave one cell's modulus a fifth too high. The moduli are Voigt's averages, an upper bound. Neighbours are counted within 0.4 Å of the sum of their covalent radii but not across four-membered rings, and their means are over the atoms. The mean bond length averages each kind of bond's median. The formation energy is from the elements' crystals and molecules, with no correction. The electrons' responses are plain r²SCAN's. The spectrum is of independent electrons on a finer mesh, with the empty bands raised by HSE06's shift. Tauc's line is fitted where α is 100,000 to 400,000 per cm. The index is at 1550 nm, from that spectrum alone. The index leaves out the defects' absorption, below the Tauc gap or under 0.25 eV in r²SCAN. A nearly gapless cell's index can be a fifth from the others'.", "check_against_measurements": {"summary": "Against measurements on chalcogenide films and glasses, this method's mean error, and its root-mean-square error in a change, were: density 3% low and 4% (32 cases, and 1 with no value); Young's modulus 14% low and 20% (32 cases); index 7% high and 11% (18 cases); dielectric constant κ 4% high and 24% (8 cases, and 2 with no value); Tauc gap 22% low and 29% (27 cases). Over amorphous materials of all sorts, they were 1% high and 2% for 50 bond lengths, and 1% high and 13% for 53 coordination numbers. Between like materials the Tauc gap did no better than predicting no change. There were too few cases to judge dielectric constant κ. No formation energy or thermal conductivity was compared.", "properties": {"density": {"bar": "met", "least_change_taken_as_resolved": "10%"}, "Young's modulus": {"bar": "missed, with an error in a change of 20%, against a bar of 13% and 44% for predicting no change", "least_change_taken_as_resolved": "22%"}, "refractive index": {"bar": "missed, with an error in a change of 11%, against a bar of 3.5% and 22% for predicting no change", "least_change_taken_as_resolved": "13%"}, "mean bond length": {"bar": "missed, with an error in a change of 2.7% among films, against a bar of 2% and 22% for predicting no change", "least_change_taken_as_resolved": "4%"}, "mean coordination number": {"bar": "missed, with an error in a change of 13% (15% among films), against a bar of 10% and 69% for predicting no change", "least_change_taken_as_resolved": "17%"}}, "failed": {"Tauc gap, between like materials": "an error in a change of 29%, against a bar of 9% and 24% for predicting no change"}}, "remarks": ["Tauc's line is fitted to the cells' mean r²SCAN spectrum of independent electrons, raised by that much, where α is 100,000 to 400,000 cm⁻¹."], "density_g_per_cm3": {"mean": 4.529, "standard_error": 0.017, "cells": 6}, "youngs_modulus_gpa": {"mean": 22.251, "standard_error": 0.807, "cells": 6}, "refractive_index": {"mean": 2.886, "standard_error": 0.035, "cells": 4}, "static_dielectric_constant": {"mean": 14.056, "standard_error": 0.726, "cells": 4}, "tauc_gap_ev": {"mean": 1.278, "standard_error": 0.034, "cells": 4}, "mean_coordination": {"mean": 2.82, "standard_error": 0.007, "cells": 6}, "mean_bond_length_angstrom": {"mean": 2.43, "standard_error": 0.005, "cells": 6}, "formation_energy_ev_per_atom": {"mean": -0.168, "standard_error": 0.002, "cells": 6}, "neighbours": {"Ge": {"Ge": {"number": 0.389, "median_distance_angstrom": 2.545}, "Se": {"number": 3.163, "median_distance_angstrom": 2.423}}, "Se": {"Ge": {"number": 2.29, "median_distance_angstrom": 2.423}}}, "spectrum": {"note": "Near and below the gap it includes the defect states that so fast a quench leaves.", "photon_energy_ev": [0.3, 0.8, 1.3, 1.8, 2.3, 2.8, 3.3, 3.8, 4.3], "epsilon_2": [0.0, 0.0, 0.105, 1.797, 3.81, 5.556, 6.932, 8.453, 9.549]}, "notes_on_the_results": {"remarks": ["HSE06's highest filled and lowest empty levels at Γ, which may be a defect's, lie 1.37, 1.63, 1.35, 1.33 eV apart in the cells. It puts the six levels on each side of the gap 0.46 eV further apart, on average, than r²SCAN does.", "The cells' own indices are 2.850, 2.820, 2.980, 2.892, and those cells' mean density is 4.525 g/cm³."]}, "run_times": ["melt and quench on a learned NEP in LAMMPS, and an anneal on PET-MAD-S 1.6, 6 runs (100 atoms): 879 to 1,271 s each on 4 vCPUs (AMD EPYC).", "r²SCAN+rVV10 relaxation in VASP, 6 runs (100 atoms): 599 to 1,491 s each on 16 vCPUs (AMD EPYC, Intel Xeon).", "r²SCAN response to a field in VASP, 4 runs (100 atoms): 952 to 1,137 s each on 16 vCPUs (Intel Xeon).", "r²SCAN+rVV10 force constants in VASP, 4 runs (100 atoms): 426 to 960 s each on 16 vCPUs (AMD EPYC, Intel Xeon).", "r²SCAN+rVV10 elastic constants in VASP, 6 runs (100 atoms): 595 to 1,159 s each on 16 vCPUs (AMD EPYC, Intel Xeon).", "HSE06 levels in VASP, 4 runs (100 atoms): 144 to 221 s each on 16 vCPUs (AMD EPYC, Intel Xeon).", "r²SCAN optical spectrum in VASP, 4 runs (100 atoms): 330 to 411 s each on 16 vCPUs (Intel Xeon)."]}